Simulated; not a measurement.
{"formula": "Ba3(BH4)3(BO3)", "space_group": "Cmc2_1", "property": "relaxed structure and formation energy", "method": {"name": "r²SCAN", "program": "dft", "known_error": "On compounds other than oxides and halides in our tests, it missed measured formation enthalpies by 0.06 eV per atom and volumes by 1.6% on average. Its competing phases and elements may have used any of our builds. Put on one zero, their energies agreed within 0.13 meV per atom in nine of ten, but about one magnetic run in fifty ended in another state."}, "notes": ["A learned potential took the relaxation's first steps, and DFT finished it. No distortion of lower symmetry was looked for, except any that an order of spins or orbitals brings, so the crystal may be unstable against one.", "The hull is built from a list of measured and predicted phases of these elements, in the same method. Most of those were relaxed by a learned potential and then loosely by DFT, which in a few left the potential's cell as it was.", "The formation energy leaves out zero-point energy, which matters with so much hydrogen.", "A label such as Ba1 counts that element's sites, in the structure's order.", "The formation energy is relative to bcc Ba, H₂ molecules, α-rhombohedral B and O₂ molecules.", "Our list of phases has no other structure of this formula, so none was compared.", "The gap in r²SCAN is typically 20 to 30% too narrow, by our tests."], "values": {"formation_energy_eV_per_atom": -1.112, "energy_above_hull_meV_per_atom": 0, "cohesive_energy_eV_per_atom": 4.18, "band_gap_eV": 4.32, "gap_is_direct": true, "least_direct_gap_eV": 4.32, "density_g_per_cm3": 2.96, "volume_Å3_per_atom": 13.14, "magnetic_order": "none", "dimensions_of_bonding": 3, "is_polar": true, "nearest_neighbours_Å": {"H–B": 1.22, "B–O": 1.38, "Ba–O": 2.61}, "neighbours": {"Ba1 and Ba2": "3 O at 2.61 to 2.70 Å and 8 H at 2.78 to 2.93 Å", "H1, H2, H3, H4, H5, H6 and H7": "1 B at 1.22 to 1.23 Å and 2 Ba at 2.78 to 2.93 Å", "B1": "3 O at 1.38 Å", "B2 and B3": "4 H at 1.22 to 1.23 Å", "O1 and O2": "1 B at 1.38 Å and 3 Ba at 2.61 to 2.70 Å"}, "shortest_distances_of_other_pairs_Å": {"Ba–B": 3.03}, "lowest_mixture_of_other_formulas": [{"formula": "Ba(BH4)2", "space_group": "Pbcn", "share_of_atoms": 0.75, "formation_energy_eV_per_atom": -0.462, "structure_is_from": "the Materials Project"}, {"formula": "Ba3(BO3)2", "space_group": "C2/c", "share_of_atoms": 0.25, "formation_energy_eV_per_atom": -3.026, "structure_is_from": "our own calculations"}], "energy_above_that_mixture_meV_per_atom": -9}, "structure": {"cell": {"a": 9.905, "b": 8.878, "c": 13.152}, "sites": [["Ba", "4a", 0, 0.0641, 0], ["Ba", "8b", 0.2343, 0.2233, 0.2665], ["H", "4a", 0, 0.3753, 0.7965], ["H", "4a", 0, 0.4054, 0.3247], ["H", "8b", 0.0991, 0.4861, 0.2022], ["H", "8b", 0.1272, 0.2257, 0.462], ["H", "8b", 0.1745, 0.3236, 0.9746], ["H", "8b", 0.1994, 0.1253, 0.5865], ["H", "8b", 0.239, 0.3424, 0.5572], ["B", "4a", 0, 0.003, 0.2741], ["B", "4a", 0, 0.5005, 0.7568], ["B", "8b", 0.2236, 0.2177, 0.5197], ["O", "4a", 0, 0.109, 0.1969], ["O", "8b", 0.1207, 0.0426, 0.817]], "relaxed_in": "r²SCAN", "before_relaxation": {"source": "a guess, made by putting other elements into another crystal's structure, and relaxing or resizing it with learned potentials", "space_group": "Cmc2_1", "cell": {"a": 9.935, "b": 8.907, "c": 13.196}, "sites": [["Ba", "4a", 0, 0.0567, 0], ["Ba", "8b", 0.2339, 0.2226, 0.2664], ["H", "4a", 0, 0.3745, 0.7986], ["H", "4a", 0, 0.4065, 0.3241], ["H", "8b", 0.0985, 0.489, 0.2032], ["H", "8b", 0.1298, 0.2305, 0.4642], ["H", "8b", 0.1726, 0.3162, 0.9771], ["H", "8b", 0.202, 0.1271, 0.587], ["H", "8b", 0.2389, 0.345, 0.561], ["B", "4a", 0, 0.002, 0.2736], ["B", "4a", 0, 0.4981, 0.7576], ["B", "8b", 0.2253, 0.2217, 0.5222], ["O", "4a", 0, 0.1072, 0.1964], ["O", "8b", 0.1206, 0.0424, 0.8171]]}}, "notes_on_the_results": {"notes": ["Through its 8 H and 3 O, each Ba shares edges with 6 Ba and 5 B, and corners with 2 Ba and 1 B. Through its 3 O, B1 shares edges with 3 Ba, and corners with 3 Ba. Through their 4 H, B2 and B3 each share edges with 4 Ba.", "The relaxed crystal is itself among the listed phases, one built by analogy with a form of Ca₃H₁₂B₄O₃.", "No moments survive from a start with parallel spins.", "The band gap is direct, at Γ."]}, "run_times": {"relaxation_and_ground_state": ["The learned potential PET-MAD, first guess at the structure, which DFT may not use (44 atoms): 26 s on 4 vCPUs (AMD EPYC).", "r²SCAN single point, 2 runs (44 atoms): 11 s (16 k-points, spin-polarised) and 12 s (72 k-points) on 16 vCPUs (AMD EPYC).", "r²SCAN relaxation (44 atoms, 16 k-points, 5 steps): 22 s on 16 vCPUs (Intel Xeon).", "r²SCAN single point with band energies (44 atoms, 16 k-points, bands at 41 k-points): 23 s on 16 vCPUs (Intel Xeon).", "r²SCAN single point with band energies (44 atoms, 16 k-points, bands at 4 k-points): 37 s on 4 vCPUs (Intel Xeon).", "Together these used 22 vCPU-minutes."]}}